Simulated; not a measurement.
{"pair": "La–Re", "atomic_numbers": [57, 75], "series": ["Short-range repulsion between La and another atom", "Short-range repulsion between Re and another atom"], "about": "The energy of two neutral atoms as they're pushed together, over that of the separate atoms in the same method. It sets how an ion scatters and slows in plasma etching, sputtering and implantation. Each value is that of the lowest electronic state found with the nuclei at rest. A real collision can be too fast to stay in that state, and can eject electrons, and in a solid the neighbours change the last few eV.", "method": "All-electron calculations in PySCF, spin-unrestricted, with scalar relativity (spin-free X2C), Gaussian nuclei, density fitting and no spin–orbit coupling. The basis is Dyall's uncontracted all-electron triple-zeta one, to which we added even-tempered diffuse functions, and d and f functions in its gaps. It has no counterpoise correction. Of the functionals, r²SCAN is the main one, and only ωB97M-V has a term for dispersion.", "search": "At each distance r²SCAN searched the spins and the numbers of filled σ, π, δ and φ orbitals, in the like double-zeta basis, with real orbitals and the symmetry C2v. It moved one electron at a time, tried the neighbouring distances' configurations and orbitals, and tried opposite spins on the two atoms. The other methods ranked up to twelve of its configurations within 2 eV of its lowest, in that basis. Its own lowest few and each of theirs were then run in the triple-zeta basis, where each method gives its lowest. They all start from r²SCAN's orbitals, so they can miss a state that it puts higher or lacks, as where Hartree–Fock would part the two spins further, or slide into another of the same symmetry. No solution's stability was tested, so one may be a saddle point, and too high. For each free atom, up to eight within 2 eV were run in every method. A d-block atom was also run from every high-spin filling of its s and d orbitals, and of their hybrids. Under about 100 eV, Hartree–Fock then made a like search of its own for the pair, and gives the lower of its two results. MP2 and CCSD(T) weren't run on that search's states.", "correlated_methods": "CCSD(T) is unrestricted MP2 in the triple-zeta basis, plus the difference between CCSD(T) and MP2 in the double-zeta one, without its highest empty orbitals. For the pair it's the lowest over the configurations that are lowest in r²SCAN, ωB97M-V or MP2. A run with an amplitude over 0.6 has broken down, and isn't counted, for the pair or for an atom. CCSD(T) also needs the same Hartree–Fock determinant in both bases. So under 100 eV it isn't given where a jump in the difference between their MP2 correlation energies suggests otherwise, as at about 0.2% of points. MP2 and CCSD(T) correlate the outer 38 of the 132 electrons, and are given only at distances where a gap still lies between those and the rest. In MP2 tests of four heavy pairs that freeze shallow shells, that raised the repulsion by up to 4% at 20 to 110 eV, and by up to 16% at a few eV.", "formulas": "ZBL, Kr–C and Molière aren't calculations of this pair. They're the general screened Coulomb formulas that simulators of sputtering and implantation use, with the last two on Firsov's screening length, as in SDTrimSP's manual (Mutzke et al., report IPP 2019-02).", "numerical_checks": "A sample of 89 pairs was searched again, about twice as widely. Atoms with open d shells are the hardest to search, and there is one such atom in 39 of those pairs, and two in 14. Of the sample's 1845 distances, the second search was over 0.05 eV lower at 5 (at worst by 0.08 eV, for Mg–La at 2.2 Å, or 4% of its energy of 2.11 eV), and the first at 4 (at worst by 0.12 eV, for Br–Zr at 2 Å, or 7.1% of its energy of -1.67 eV). At 24 test geometries of 12 pairs, a much finer grid, exact integrals on the same density, and dropping fewer nearly dependent functions each moved r²SCAN's repulsion by at most 0.004 eV, and at most 0.7%.", "lab_check": "This sort of pair hasn't been checked against measurements, which we have only for pairs of noble gases. Pairs of noble gases missed our check against 26 curves of 14 pairs, which were fitted to the scattering of fast beams between 1954 and 1974, and mostly come from one review (Leonas, Sov. Phys. Usp. 15, 266 (1973)). At the middles of those curves, from 0.4 to 78 eV, r²SCAN's closest approach is off by a mean 5.4% (the mark was 5%, the signed mean is +3.7% and the worst 13%), CCSD(T)'s by 5.4% and the ZBL formula's by 9.7%. In its changes between pairs, of a mean 0.61 Å, r²SCAN is off by 21% (the mark was a third), with the right sign in 219 of the 222 over 0.1 Å.", "doubts": ["CCSD(T) puts the free La atom's configuration that is lowest in r²SCAN 0.4 eV over another. So the two methods' curves end in unlike atoms, and r²SCAN's last few eV are less sure, as are the formulas' errors against them.", "All the methods lack spin–orbit coupling, which is strong in Re. In rough tests of six pairs with W, Pt, Pb or Bi (smeared r²SCAN without spin, in the double-zeta basis), it raised the repulsion by 8 to 48% at 2 to 5 eV, and moved it by up to 5% near 35 eV, and by at most 0.6% over 200 eV. So the last few eV are probably too low, and the free atom's spin needn't be the real one's.", "Some of these results are doubtful; see the notes after them."], "free_atoms_in_r²SCAN": {"La": {"spin": 3, "highest_filled_level_eV": -2.94, "spin_in_other_methods": {"LDA": 1, "PBE0": 1, "MP2": 1, "CCSD(T)": 1}}, "Re": {"spin": 5, "highest_filled_level_eV": -4.91}}, "energies_eV": [{"distance_Å": 0.4, "r²SCAN": 8846.8, "LDA": 8826.2, "PBE0": 8842.3, "ωB97M-V": 8846.7, "Hartree–Fock": 8857.0, "MP2": 8854.9, "CCSD(T)": 8856.1, "ZBL": 10051.5, "Kr–C": 8668.2, "Molière": 10562.2}, {"distance_Å": 0.45, "r²SCAN": 6135.5, "LDA": 6118.9, "PBE0": 6132.8, "ωB97M-V": 6136.7, "Hartree–Fock": 6146.9, "ZBL": 7067.9, "Kr–C": 6012.6, "Molière": 7608.1}, {"distance_Å": 0.5, "r²SCAN": 4406.8, "LDA": 4392.6, "PBE0": 4405.6, "ωB97M-V": 4409.0, "Hartree–Fock": 4421.4, "ZBL": 5084.6, "Kr–C": 4266.1, "Molière": 5562.0}, {"distance_Å": 0.6, "r²SCAN": 2419.3, "LDA": 2407.3, "PBE0": 2419.5, "ωB97M-V": 2422.4, "Hartree–Fock": 2438.7, "ZBL": 2774.0, "Kr–C": 2265.2, "Molière": 3068.3}, {"distance_Å": 0.7, "r²SCAN": 1382.9, "LDA": 1372.9, "PBE0": 1384.0, "ωB97M-V": 1386.1, "Hartree–Fock": 1402.5, "ZBL": 1595.7, "Kr–C": 1268.2, "Molière": 1743.9}, {"distance_Å": 0.8, "r²SCAN": 818.5, "LDA": 810.3, "PBE0": 819.7, "ωB97M-V": 821.2, "Hartree–Fock": 837.2, "MP2": 822.7, "CCSD(T)": 827.7, "ZBL": 955.1, "Kr–C": 737.1, "Molière": 1012.3}, {"distance_Å": 0.9, "r²SCAN": 501.7, "LDA": 494.6, "PBE0": 502.8, "ωB97M-V": 504.0, "Hartree–Fock": 518.1, "MP2": 504.8, "CCSD(T)": 508.8, "ZBL": 590.2, "Kr–C": 439.9, "Molière": 597.1}, {"distance_Å": 1.0, "r²SCAN": 310.2, "LDA": 304.0, "PBE0": 311.3, "ωB97M-V": 312.5, "Hartree–Fock": 325.7, "MP2": 312.2, "CCSD(T)": 316.3, "ZBL": 374.7, "Kr–C": 267.7, "Molière": 356.6}, {"distance_Å": 1.1, "r²SCAN": 191.6, "LDA": 186.3, "PBE0": 192.5, "ωB97M-V": 193.5, "Hartree–Fock": 205.7, "MP2": 192.3, "CCSD(T)": 196.3, "ZBL": 243.6, "Kr–C": 165.2, "Molière": 215.1}, {"distance_Å": 1.2, "r²SCAN": 117.8, "LDA": 113.3, "PBE0": 118.6, "ωB97M-V": 119.4, "Hartree–Fock": 130.0, "MP2": 118.4, "CCSD(T)": 121.7, "ZBL": 161.8, "Kr–C": 103.1, "Molière": 130.8}, {"distance_Å": 1.3, "r²SCAN": 71.67, "LDA": 67.82, "PBE0": 72.38, "ωB97M-V": 73.05, "Hartree–Fock": 82.48, "MP2": 72.0, "CCSD(T)": 74.99, "ZBL": 109.6, "Kr–C": 64.93, "Molière": 80.14}, {"distance_Å": 1.4, "r²SCAN": 42.64, "LDA": 39.24, "PBE0": 43.25, "ωB97M-V": 43.88, "Hartree–Fock": 52.43, "MP2": 42.61, "CCSD(T)": 45.43, "ZBL": 75.52, "Kr–C": 41.16, "Molière": 49.38}, {"distance_Å": 1.5, "r²SCAN": 24.28, "LDA": 21.2, "PBE0": 24.81, "ωB97M-V": 25.44, "Hartree–Fock": 33.33, "MP2": 23.88, "CCSD(T)": 26.61, "ZBL": 52.87, "Kr–C": 26.24, "Molière": 30.58}, {"distance_Å": 1.6, "r²SCAN": 12.74, "LDA": 9.887, "PBE0": 13.22, "ωB97M-V": 13.85, "Hartree–Fock": 21.25, "MP2": 11.95, "CCSD(T)": 14.68, "ZBL": 37.55, "Kr–C": 16.81, "Molière": 19.02}, {"distance_Å": 1.8, "r²SCAN": 1.372, "LDA": -1.048, "PBE0": 1.874, "ωB97M-V": 2.557, "Hartree–Fock": 8.433, "MP2": -0.013, "CCSD(T)": 2.83, "ZBL": 19.62, "Kr–C": 6.984, "Molière": 7.445}, {"distance_Å": 2.0, "r²SCAN": -2.752, "LDA": -4.769, "PBE0": -2.232, "ωB97M-V": -1.479, "Hartree–Fock": 3.62, "MP2": -3.474, "CCSD(T)": -1.431, "ZBL": 10.65, "Kr–C": 2.939, "Molière": 2.95}, {"distance_Å": 2.2, "r²SCAN": -3.725, "LDA": -5.716, "PBE0": -3.383, "ωB97M-V": -2.633, "Hartree–Fock": 1.765, "MP2": -4.347, "CCSD(T)": -2.648, "ZBL": 5.948, "Kr–C": 1.249, "Molière": 1.181}], "closest_approach": {"about": "The turning point of a head-on collision with that energy in the centre-of-mass frame, by interpolating each method's energies.", "values": [{"energy_eV": 1, "distance_Å": {"r²SCAN": 1.812, "LDA": 1.742, "PBE0": 1.829, "ωB97M-V": 1.854, "MP2": 1.769, "CCSD(T)": 1.861, "ZBL": 2.853, "Kr–C": 2.252, "Molière": 2.237}, "formulas'_errors_in_%_of_r²SCAN's_distance": {"ZBL": 57.5, "Kr–C": 24.3, "Molière": 23.4}, "of_the_methods_but_Hartree–Fock": {"spread_in_%_of_r²SCAN's_distance": 6.6, "against_ZBL": "all stop the atoms closer together"}}, {"energy_eV": 3, "distance_Å": {"r²SCAN": 1.755, "LDA": 1.7, "PBE0": 1.768, "ωB97M-V": 1.786, "Hartree–Fock": 2.049, "MP2": 1.723, "CCSD(T)": 1.795, "ZBL": 2.445, "Kr–C": 1.995, "Molière": 1.996}, "formulas'_errors_in_%_of_r²SCAN's_distance": {"ZBL": 39.3, "Kr–C": 13.7, "Molière": 13.8}, "of_the_methods_but_Hartree–Fock": {"spread_in_%_of_r²SCAN's_distance": 5.4, "against_ZBL": "all stop the atoms closer together"}}, {"energy_eV": 10, "distance_Å": {"r²SCAN": 1.633, "LDA": 1.599, "PBE0": 1.639, "ωB97M-V": 1.648, "Hartree–Fock": 1.762, "MP2": 1.622, "CCSD(T)": 1.657, "ZBL": 2.021, "Kr–C": 1.718, "Molière": 1.737}, "formulas'_errors_in_%_of_r²SCAN's_distance": {"ZBL": 23.8, "Kr–C": 5.2, "Molière": 6.3}, "of_the_methods_but_Hartree–Fock": {"spread_in_%_of_r²SCAN's_distance": 3.6, "against_ZBL": "all stop the atoms closer together"}}, {"energy_eV": 30, "distance_Å": {"r²SCAN": 1.464, "LDA": 1.445, "PBE0": 1.467, "ωB97M-V": 1.471, "Hartree–Fock": 1.523, "MP2": 1.462, "CCSD(T)": 1.478, "ZBL": 1.668, "Kr–C": 1.47, "Molière": 1.504}, "formulas'_errors_in_%_of_r²SCAN's_distance": {"ZBL": 13.9, "Kr–C": 0.4, "Molière": 2.8}, "of_the_methods_but_Hartree–Fock": {"spread_in_%_of_r²SCAN's_distance": 2.2, "against_ZBL": "all stop the atoms closer together"}}, {"energy_eV": 100, "distance_Å": {"r²SCAN": 1.233, "LDA": 1.225, "PBE0": 1.235, "ωB97M-V": 1.236, "Hartree–Fock": 1.258, "MP2": 1.234, "CCSD(T)": 1.241, "ZBL": 1.324, "Kr–C": 1.207, "Molière": 1.255}, "formulas'_errors_in_%_of_r²SCAN's_distance": {"ZBL": 7.4, "Kr–C": -2.2, "Molière": 1.7}, "of_the_methods_but_Hartree–Fock": {"spread_in_%_of_r²SCAN's_distance": 1.3, "against_ZBL": "all stop the atoms closer together"}}, {"energy_eV": 300, "distance_Å": {"r²SCAN": 1.007, "LDA": 1.003, "PBE0": 1.008, "ωB97M-V": 1.009, "Hartree–Fock": 1.018, "MP2": 1.008, "CCSD(T)": 1.011, "ZBL": 1.051, "Kr–C": 0.977, "Molière": 1.034}, "formulas'_errors_in_%_of_r²SCAN's_distance": {"ZBL": 4.4, "Kr–C": -3.0, "Molière": 2.7}, "of_the_methods_but_Hartree–Fock": {"spread_in_%_of_r²SCAN's_distance": 0.8, "against_ZBL": "all stop the atoms closer together"}}, {"energy_eV": 1000, "distance_Å": {"r²SCAN": 0.761, "LDA": 0.759, "PBE0": 0.761, "ωB97M-V": 0.762, "Hartree–Fock": 0.765, "ZBL": 0.791, "Kr–C": 0.743, "Molière": 0.802}, "formulas'_errors_in_%_of_r²SCAN's_distance": {"ZBL": 3.9, "Kr–C": -2.4, "Molière": 5.4}, "of_the_methods_but_Hartree–Fock": {"spread_in_%_of_r²SCAN's_distance": 0.3, "against_ZBL": "all stop the atoms closer together"}}, {"energy_eV": 3000, "distance_Å": {"r²SCAN": 0.563, "LDA": 0.562, "PBE0": 0.563, "ωB97M-V": 0.563, "Hartree–Fock": 0.564, "ZBL": 0.587, "Kr–C": 0.554, "Molière": 0.604}, "formulas'_errors_in_%_of_r²SCAN's_distance": {"ZBL": 4.2, "Kr–C": -1.5, "Molière": 7.3}, "of_the_methods_but_Hartree–Fock": {"spread_in_%_of_r²SCAN's_distance": 0.2, "against_ZBL": "all stop the atoms closer together"}}]}, "momentum_transfer_cross_section": {"about": "The classical scattering integral of 1 − cos θ over the impact area, at that energy in the centre-of-mass frame, by our own quadrature. A calculated curve counts only where it's positive, so the pair's attraction is left out. The nuclear stopping is the energy that the moving atom loses to one at rest, integrated over the impact area, and so is that area times half its loss in a head-on collision. It's for the elements' mean masses, and leaves out electronic stopping.", "values": [{"energy_eV": 100, "area_Å²": {"r²SCAN": 5.37, "LDA": 5.29, "PBE0": 5.38, "ωB97M-V": 5.39, "MP2": 5.39, "CCSD(T)": 5.44, "ZBL": 6.31, "Kr–C": 5.14, "Molière": 5.49}, "formulas'_errors_in_%_of_r²SCAN's_area": {"ZBL": 17.5, "Kr–C": -4.2, "Molière": 2.4}, "nuclear_stopping": {"La on Re": {"energy_in_the_laboratory_eV": 175, "eV_Å²": {"r²SCAN": 459.0, "ZBL": 539.0}}, "Re on La": {"energy_in_the_laboratory_eV": 234, "eV_Å²": {"r²SCAN": 615.0, "ZBL": 722.0}}}}, {"energy_eV": 300, "area_Å²": {"r²SCAN": 3.68, "LDA": 3.65, "PBE0": 3.69, "ωB97M-V": 3.69, "MP2": 3.69, "CCSD(T)": 3.71, "ZBL": 4.04, "Kr–C": 3.45, "Molière": 3.81}, "formulas'_errors_in_%_of_r²SCAN's_area": {"ZBL": 9.6, "Kr–C": -6.3, "Molière": 3.5}, "nuclear_stopping": {"La on Re": {"energy_in_the_laboratory_eV": 524, "eV_Å²": {"r²SCAN": 944.0, "ZBL": 1030.0}}, "Re on La": {"energy_in_the_laboratory_eV": 702, "eV_Å²": {"r²SCAN": 1270.0, "ZBL": 1390.0}}}}, {"energy_eV": 1000, "area_Å²": {"r²SCAN": 2.19, "LDA": 2.18, "PBE0": 2.19, "ωB97M-V": 2.19, "ZBL": 2.35, "Kr–C": 2.06, "Molière": 2.37}, "formulas'_errors_in_%_of_r²SCAN's_area": {"ZBL": 7.1, "Kr–C": -5.8, "Molière": 8.4}, "nuclear_stopping": {"La on Re": {"energy_in_the_laboratory_eV": 1746, "eV_Å²": {"r²SCAN": 1870.0, "ZBL": 2000.0}}, "Re on La": {"energy_in_the_laboratory_eV": 2341, "eV_Å²": {"r²SCAN": 2510.0, "ZBL": 2690.0}}}}, {"energy_eV": 3000, "area_Å²": {"r²SCAN": 1.24, "LDA": 1.24, "PBE0": 1.24, "ωB97M-V": 1.24, "ZBL": 1.33, "Kr–C": 1.19, "Molière": 1.41}, "formulas'_errors_in_%_of_r²SCAN's_area": {"ZBL": 7.6, "Kr–C": -4.1, "Molière": 13.4}, "nuclear_stopping": {"La on Re": {"energy_in_the_laboratory_eV": 5238, "eV_Å²": {"r²SCAN": 3180.0, "ZBL": 3420.0}}, "Re on La": {"energy_in_the_laboratory_eV": 7022, "eV_Å²": {"r²SCAN": 4260.0, "ZBL": 4590.0}}}}]}, "electronic_states": {"about": "In r²SCAN. The screening is the energy as a share of the bare nuclei's repulsion. The spin is the excess of electrons with one spin over those with the other, or 2S. Where S² is well over S(S + 1), the determinant mixes several spin states, and its spin needn't be the true ground state's. Other methods' spins are given where their lowest configuration's differs. A dipole is positive if the second atom's end is. The next configuration's energy is over the lowest's, and is given only where one that was run lies within 1 eV. It has to differ in its numbers of σ, π, δ or φ electrons, or of doubly filled orbitals.", "values": [{"distance_Å": 0.4, "screening": 0.0575, "electrons": "46 σ, 54 π, 24 δ, 8 φ", "spin": 2, "S²": 2.01, "highest_filled_level_eV": -4.28, "dipole_D": -3.51, "starts_tried": 14}, {"distance_Å": 0.45, "screening": 0.0449, "electrons": "46 σ, 54 π, 24 δ, 8 φ", "spin": 2, "S²": 2.0, "highest_filled_level_eV": -3.53, "dipole_D": -4.86, "starts_tried": 14}, {"distance_Å": 0.5, "screening": 0.0358, "electrons": "46 σ, 53 π, 25 δ, 8 φ", "spin": 2, "S²": 2.02, "highest_filled_level_eV": -2.98, "dipole_D": -2.85, "next_configuration_eV": 0.99, "starts_tried": 22}, {"distance_Å": 0.6, "screening": 0.0236, "electrons": "46 σ, 52 π, 26 δ, 8 φ", "spin": 0, "S²": 1.01, "highest_filled_level_eV": -2.35, "dipole_D": -0.72, "spin_in_other_methods": {"Hartree–Fock": 2}, "next_configuration_eV": 0.13, "starts_tried": 25}, {"distance_Å": 0.7, "screening": 0.0157, "electrons": "46 σ, 56 π, 24 δ, 6 φ", "spin": 0, "S²": 1.0, "highest_filled_level_eV": -4.07, "dipole_D": -5.9, "spin_in_other_methods": {"LDA": 2, "PBE0": 6, "Hartree–Fock": 6}, "next_configuration_eV": 0.13, "starts_tried": 33}, {"distance_Å": 0.8, "screening": 0.0106, "electrons": "46 σ, 56 π, 26 δ, 4 φ", "spin": 0, "S²": 1.01, "highest_filled_level_eV": -2.57, "dipole_D": -3.39, "spin_in_other_methods": {"LDA": 2, "PBE0": 2, "Hartree–Fock": 2, "MP2": 2, "CCSD(T)": 2}, "next_configuration_eV": 0.45, "starts_tried": 22}, {"distance_Å": 0.9, "screening": 0.00734, "electrons": "48 σ, 56 π, 24 δ, 4 φ", "spin": 2, "S²": 2.0, "highest_filled_level_eV": -2.53, "dipole_D": 2.66, "next_configuration_eV": 0.46, "starts_tried": 19}, {"distance_Å": 1.0, "screening": 0.00504, "electrons": "48 σ, 56 π, 24 δ, 4 φ", "spin": 0, "S²": 0.14, "highest_filled_level_eV": -2.7, "dipole_D": -0.33, "spin_in_other_methods": {"Hartree–Fock": 2}, "next_configuration_eV": 0.46, "starts_tried": 14}, {"distance_Å": 1.1, "screening": 0.00342, "electrons": "48 σ, 56 π, 24 δ, 4 φ", "spin": 0, "S²": 0.0, "highest_filled_level_eV": -3.58, "dipole_D": -0.69, "starts_tried": 7}, {"distance_Å": 1.2, "screening": 0.0023, "electrons": "48 σ, 56 π, 24 δ, 4 φ", "spin": 0, "S²": 0.0, "highest_filled_level_eV": -5.05, "dipole_D": -1.15, "starts_tried": 32}, {"distance_Å": 1.3, "screening": 0.00151, "electrons": "48 σ, 56 π, 24 δ, 4 φ", "spin": 0, "S²": 0.0, "highest_filled_level_eV": -5.03, "dipole_D": -1.33, "starts_tried": 33}, {"distance_Å": 1.4, "screening": 0.00097, "electrons": "48 σ, 56 π, 24 δ, 4 φ", "spin": 0, "S²": 0.0, "highest_filled_level_eV": -4.39, "dipole_D": -1.4, "starts_tried": 36}, {"distance_Å": 1.5, "screening": 0.000592, "electrons": "48 σ, 56 π, 24 δ, 4 φ", "spin": 0, "S²": 0.0, "highest_filled_level_eV": -3.7, "dipole_D": -1.55, "starts_tried": 43}, {"distance_Å": 1.6, "screening": 0.000331, "electrons": "48 σ, 56 π, 24 δ, 4 φ", "spin": 0, "S²": 0.0, "highest_filled_level_eV": -3.2, "dipole_D": -1.82, "starts_tried": 44}, {"distance_Å": 1.8, "screening": 4.01e-05, "electrons": "49 σ, 56 π, 23 δ, 4 φ", "spin": 2, "S²": 2.01, "highest_filled_level_eV": -3.23, "dipole_D": -5.57, "spin_in_other_methods": {"LDA": 0, "MP2": 0, "CCSD(T)": 0}, "next_configuration_eV": 0.14, "starts_tried": 48}, {"distance_Å": 2.0, "screening": -8.94e-05, "electrons": "49 σ, 56 π, 23 δ, 4 φ", "spin": 2, "S²": 2.03, "highest_filled_level_eV": -3.28, "dipole_D": -5.75, "spin_in_other_methods": {"MP2": 0, "CCSD(T)": 0}, "next_configuration_eV": 0.52, "starts_tried": 46}, {"distance_Å": 2.2, "screening": -0.000133, "electrons": "50 σ, 56 π, 22 δ, 4 φ", "spin": 2, "S²": 2.16, "highest_filled_level_eV": -3.47, "dipole_D": -5.21, "spin_in_other_methods": {"MP2": 0}, "next_configuration_eV": 0.34, "starts_tried": 46}]}, "convergence_with_the_basis": [{"distance_Å": 0.6, "r²SCAN_eV": {"double_zeta": 2465.2, "triple_zeta": 2419.3, "quadruple_zeta": 2403.1}, "triple_over_quadruple_in_%": 0.7}, {"distance_Å": 1.0, "r²SCAN_eV": {"double_zeta": 318.1, "triple_zeta": 310.2, "quadruple_zeta": 307.0}, "triple_over_quadruple_in_%": 1.1}, {"distance_Å": 1.5, "r²SCAN_eV": {"double_zeta": 25.09, "triple_zeta": 24.28, "quadruple_zeta": 23.78}, "triple_over_quadruple_in_%": 2.1}, {"distance_Å": 1.8, "r²SCAN_eV": {"double_zeta": 1.665, "triple_zeta": 1.372, "quadruple_zeta": 1.215}, "triple_over_quadruple_in_%": 13.0}], "against_VASP": {"about": "How close VASP's PAW files can come. These are other runs than those above: r²SCAN without spin and with Fermi smearing of 0.3 eV, for the pair and its atoms, so that both codes treat spin and occupations alike. The values are free energies. VASP had its PBE-made files, a cubic box of 11 Å and the stated cutoff. Its error is against PySCF with all electrons, and includes those of its frozen cores, its overlapping spheres, its cutoff and its box, and that of PySCF's basis. The box's reached 3.5% in tests with Cs, at 3 eV. VASP's error is given as a percentage only where the all-electron repulsion is over 3 eV. A null is a run that didn't converge or finish, as VASP's may not where its spheres overlap far.", "values": [{"distance_Å": 1.1, "all_electrons_eV": 188.8, "VASP_eV": {"La_s and Re at 400 eV": 120.4, "La and Re_pv at 400 eV": 146.3, "La_GW and Re_sv_GW at 900 eV": null}, "error_in_%": {"La_s and Re at 400 eV": -36.2, "La and Re_pv at 400 eV": -22.5}}, {"distance_Å": 1.2, "all_electrons_eV": 115.0, "VASP_eV": {"La_s and Re at 400 eV": 85.32, "La and Re_pv at 400 eV": 102.1, "La_GW and Re_sv_GW at 900 eV": 117.3}, "error_in_%": {"La_s and Re at 400 eV": -25.8, "La and Re_pv at 400 eV": -11.3, "La_GW and Re_sv_GW at 900 eV": 2.0}}, {"distance_Å": 1.3, "all_electrons_eV": 68.93, "VASP_eV": {"La_s and Re at 400 eV": 58.7, "La and Re_pv at 400 eV": 68.92, "La_GW and Re_sv_GW at 900 eV": 71.24}, "error_in_%": {"La_s and Re at 400 eV": -14.8, "La and Re_pv at 400 eV": 0.0, "La_GW and Re_sv_GW at 900 eV": 3.4}}, {"distance_Å": 1.4, "all_electrons_eV": 39.89, "VASP_eV": {"La_s and Re at 400 eV": 38.51, "La and Re_pv at 400 eV": 43.81, "La_GW and Re_sv_GW at 900 eV": 41.31}, "error_in_%": {"La_s and Re at 400 eV": -3.5, "La and Re_pv at 400 eV": 9.8, "La_GW and Re_sv_GW at 900 eV": 3.5}}, {"distance_Å": 1.5, "all_electrons_eV": 21.51, "VASP_eV": {"La_s and Re at 400 eV": 23.6, "La and Re_pv at 400 eV": 25.34, "La_GW and Re_sv_GW at 900 eV": 22.14}, "error_in_%": {"La_s and Re at 400 eV": 9.7, "La and Re_pv at 400 eV": 17.8, "La_GW and Re_sv_GW at 900 eV": 2.9}}, {"distance_Å": 1.6, "all_electrons_eV": 9.898, "VASP_eV": {"La_s and Re at 400 eV": 12.84, "La and Re_pv at 400 eV": 12.53, "La_GW and Re_sv_GW at 900 eV": 10.06}, "error_in_%": {"La_s and Re at 400 eV": 29.7, "La and Re_pv at 400 eV": 26.6, "La_GW and Re_sv_GW at 900 eV": 1.7}}, {"distance_Å": 1.8, "all_electrons_eV": -1.695, "VASP_eV": {"La_s and Re at 400 eV": 0.273, "La and Re_pv at 400 eV": -0.887, "La_GW and Re_sv_GW at 900 eV": -1.773}}, {"distance_Å": 2.0, "all_electrons_eV": -5.572, "VASP_eV": {"La_s and Re at 400 eV": -4.875, "La and Re_pv at 400 eV": -5.354, "La_GW and Re_sv_GW at 900 eV": -5.616}}, {"distance_Å": 2.2, "all_electrons_eV": -6.465, "VASP_eV": {"La_s and Re at 400 eV": -6.336, "La and Re_pv at 400 eV": -6.388, "La_GW and Re_sv_GW at 900 eV": -6.469}}, {"distance_Å": 2.4, "all_electrons_eV": -6.235, "VASP_eV": {"La_s and Re at 400 eV": -6.226, "La and Re_pv at 400 eV": -6.191, "La_GW and Re_sv_GW at 900 eV": -6.213}}]}, "notes_on_the_results": {"doubts": ["At 1, 2.2 Å a coupled-cluster amplitude is over 0.25, so one determinant describes the pair poorly, and MP2 and CCSD(T) are less sure there.", "At 1.5, 1.6, 1.8, 2, 2.2 Å MP2 is over 1.5 eV and over 10% from CCSD(T), so its second order isn't enough there."]}, "run_times": ["a free atom's levels in PySCF, in r²SCAN and then Hartree–Fock, to choose its frozen core, 2 runs (1 atoms): 19 to 38 s each on 16 vCPUs (AMD EPYC).", "all-electron runs of a free atom in PySCF: a search of its configurations in r²SCAN, and then LDA, PBE0, ωB97M-V, Hartree–Fock, MP2 and CCSD(T), 2 runs (1 atoms): 233 to 1,109 s each on 16 vCPUs (AMD EPYC, Intel Xeon).", "all-electron runs of the pair at each distance in PySCF: a search of its configurations in r²SCAN, and then LDA, PBE0, ωB97M-V, Hartree–Fock, MP2 and CCSD(T) (2 atoms): 32,612 s on 32 vCPUs (AMD EPYC).", "a search of the pair's configurations, in all-electron Hartree–Fock in PySCF (2 atoms): 12,765 s on 32 vCPUs (AMD EPYC).", "all-electron runs of a free atom in PySCF, from each high-spin filling of its s and d orbitals: r²SCAN, LDA, PBE0, ωB97M-V, Hartree–Fock, MP2 and CCSD(T), 2 runs (1 atoms): 267 to 570 s each on 16 vCPUs (AMD EPYC, Intel Xeon).", "all-electron r²SCAN single points without spin in PySCF, of the pair and its atoms (2 atoms): 481 s on 16 vCPUs (AMD EPYC)."]}